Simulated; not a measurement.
{"material": "amorphous SiO₂/largely crystalline HfO₂ with an oxide layer of Nb, at 10.9×10¹⁴ cations/cm²", "family": "thinner and thicker dipole layers between amorphous silica and largely crystalline hafnia", "design": {"dopant": "Nb", "codopant": null, "share": 50, "cations": 12}, "added_cations_1e14_per_cm2": {"Nb": 10.88}, "method": "Learned potentials made this structure. NEP89 quenched the two films, and PET-MAD relaxed them, and then, with every mass set to 25 u, melted the middle of the stack at 5000 K, held it at 3200 K for 4.5 ps, cooled it to 1400 K in 9 ps and then to 100 K, and relaxed it. r²SCAN at 500 eV (PAW, Γ point, dipole correction) then relaxed it for up to 12 steps, towards 0.12 eV/Å. Atoms tagged 0 stayed where the potentials put them, and those tagged 2 moved as one body. The undoped stacks' and crystalline oxides' values were calculated beforehand in the DFT code, with the same PAW files. A threshold shift is the vacuum step of a blank, which is the same stack with a layer of HfO₂, less this stack's. The blank's layer has as many cations as this one. What HSE06 adds to the blank is taken from a blank with eight. No cell was tested for whether bonds still join the silica to the hafnia.", "check_against_measurements": "At this dose the method failed its check. With La, Al and Y, mean shifts from the blank were 0.37 V off, where predicting no shift gives 0.29, though the three came out in the measured order. From the stack with no layer, which wasn't the check's zero, they were 0.20 V off. The measured values were interpolated or scaled from other doses, and the other elements and quantities are unchecked at this one. No measured shift was compared for Nb.", "limits": "There is no silicon channel, gate metal or fixed charge, and the layer was put at the interface by hand. The potentials have no explicit long-range electrostatics. PET-MAD's energies favour large dipoles more than r²SCAN's do, so it probably exaggerates differences between layers. The slab's free faces can set its gap. The melt's height is fixed by an assumed volume for each oxide, which the added thickness mostly repeats.", "note": "This is one small glass. Its step scatters from glass to glass by 0.6 to 1.2 V, depending on the layer, so only the mean of many is a prediction. A state's shares are as the DFT code divides it among the atoms, and another division would give other shares.", "zero_of_the_shifts": "The blank only adds HfO₂ to HfO₂, which should shift nothing, yet its vacuum step lies 0.41 ± 0.05 V from that of the stack with no layer, for an unknown cause. So the zero of these shifts is unsure by about that much, and those from the blank were mostly more negative than the measured ones.", "threshold_shift_of_all_cells_V": {"mean": -0.447, "standard_error": 0.063, "cells": 127, "mean_from_the_stack_with_no_layer": -0.03}, "r2SCAN": {"vacuum_step_hafnia_less_silica_eV": -1.297, "slab_gap_eV": 3.086, "highest_filled_state_shares": {"O": 0.96, "Si": 0.0, "Hf": 0.04, "Nb": 0.01}, "lowest_empty_state_shares": {"O": 0.33, "Si": 0.01, "Hf": 0.0, "Nb": 0.65}, "threshold_shift_V": -0.446, "largest_force_left_eV_per_angstrom": 0.08, "dopants": {"Nb": {"effective_coordination_number": 4.89, "oxygen_bond_angstrom": 1.939, "share_of_its_oxygens_on_Si": 0.23, "share_of_its_oxygens_on_Hf": 0.63}}, "Si_O_Si_bridges": 41, "oxygens_on_one_Si": 14, "O_O_bonds": 0}, "structure_from_the_learned_potentials": {"cell_angstrom": [10.5, 10.5, 31.0], "elements": "O O O O Si O O Si Si Si O O Si O O O O Si Si O O O O O Si Si O Si O O O O O Si Si Si O Si Si Si Si O O O O O O Si O O O O O O O O O O Si Si Si O O Si O O Si O O O Si O O O O O Hf O O Hf O O O O Hf O O O O O O O Hf O Hf O Hf O O Hf O O Hf Hf Hf Hf O Hf Hf O O Hf O O Hf O O O O O O Hf Hf O Hf O O O O O Hf Hf Hf O O Hf O Hf O O Hf O O O O Nb O Nb Nb O O Nb O Nb O O O Nb O O O O Nb O O Nb O O O O O Nb Nb O O O O O O Nb O Nb O O O O", "tags": "101101000001100010010001011001010111111110001101100101011110111010010001211112222122122111112211122211121112211212122121211121121212222212211222111111111111111111111111111111111111111111", "positions_angstrom": [[2.55, 6.811, 10.108], [8.428, 9.501, 7.316], [1.148, 2.759, 9.565], [10.476, 7.944, 14.048], [6.46, 1.243, 5.839], [7.21, 6.841, 11.978], [7.334, 5.438, 5.556], [0.918, 10.482, 6.353], [5.293, 10.36, 8.084], [8.407, 6.592, 6.014], [3.147, 2.494, 5.922], [8.005, 6.716, 14.563], [7.67, 8.246, 11.28], [2.041, 4.934, 5.892], [6.105, 4.55, 7.806], [6.341, 0.931, 7.432], [5.172, 0.095, 9.668], [0.314, 2.493, 8.166], [7.405, 8.448, 8.011], [1.81, 9.879, 10.126], [0.814, 1.424, 7.076], [8.409, 8.034, 5.184], [5.873, 8.886, 7.623], [4.818, 5.354, 9.929], [0.693, 5.272, 6.76], [5.855, 1.415, 10.33], [5.567, 1.375, 11.951], [3.574, 0.929, 5.967], [9.287, 2.164, 8.559], [5.247, 2.751, 9.641], [3.861, 0.274, 7.443], [8.762, 2.561, 20.258], [2.281, 0.068, 5.455], [0.55, 9.445, 9.18], [9.904, 9.108, 13.094], [7.526, 6.702, 16.157], [3.91, 6.426, 12.279], [1.053, 6.574, 9.522], [9.035, 1.327, 9.949], [3.544, 5.758, 10.852], [2.044, 10.056, 11.725], [7.872, 6.982, 7.507], [10.147, 10.115, 5.405], [5.003, 0.852, 5.169], [9.196, 8.475, 11.781], [0.183, 7.924, 9.601], [0.218, 3.897, 7.425], [7.539, 5.839, 13.243], [2.802, 1.019, 11.887], [9.927, 5.966, 5.989], [1.153, 6.205, 7.988], [6.828, 9.504, 11.946], [7.592, 0.254, 5.179], [3.029, 8.917, 12.351], [3.555, 4.084, 7.933], [7.432, 1.208, 10.118], [2.602, 7.244, 14.515], [2.775, 4.324, 10.966], [1.218, 3.936, 10.718], [6.264, 4.364, 6.174], [3.605, 7.699, 13.267], [9.822, 10.421, 9.614], [0.409, 5.284, 10.262], [4.898, 4.13, 8.846], [0.677, 3.659, 12.21], [6.743, 2.852, 5.724], [3.355, 4.049, 6.307], [9.403, 3.718, 14.954], [0.94, 9.397, 7.557], [4.732, 4.597, 5.619], [8.635, 9.6, 5.706], [7.51, 8.358, 9.658], [4.552, 9.487, 24.015], [1.888, 0.476, 17.615], [3.527, 2.311, 20.288], [8.485, 4.328, 22.192], [7.283, 3.475, 18.816], [7.321, 0.741, 25.775], [2.023, 9.485, 23.809], [0.781, 2.487, 25.397], [7.32, 7.743, 25.787], [5.31, 5.972, 20.199], [7.32, 4.236, 25.781], [4.877, 4.241, 25.824], [1.987, 2.463, 21.658], [4.877, 7.735, 25.826], [4.556, 2.489, 24.01], [0.703, 0.751, 21.979], [8.511, 0.679, 22.15], [7.808, 5.139, 19.95], [8.392, 5.561, 16.916], [6.311, 2.017, 19.895], [6.026, 2.488, 25.404], [9.799, 9.487, 24.018], [2.507, 2.246, 18.378], [0.698, 4.035, 21.537], [7.271, 2.399, 21.741], [4.878, 0.74, 25.826], [7.272, 5.996, 23.826], [6.024, 9.487, 25.407], [0.359, 1.91, 14.169], [8.332, 7.865, 22.193], [0.696, 9.454, 17.894], [0.775, 5.988, 25.4], [9.878, 0.718, 20.386], [4.106, 7.629, 16.102], [5.957, 3.93, 21.894], [3.437, 7.737, 24.295], [6.02, 5.988, 25.407], [0.11, 6.403, 20.958], [1.028, 1.939, 19.8], [8.684, 7.739, 24.308], [3.495, 9.709, 20.229], [7.27, 9.489, 23.822], [6.72, 5.662, 21.678], [4.554, 5.99, 24.007], [10.133, 4.241, 25.828], [4.48, 7.36, 18.17], [2.074, 7.741, 25.773], [0.759, 9.518, 20.015], [9.8, 5.991, 24.014], [1.984, 5.852, 21.65], [1.991, 9.67, 21.645], [3.089, 4.246, 22.185], [3.44, 4.239, 24.292], [9.473, 0.012, 18.287], [5.833, 3.091, 15.897], [2.027, 2.49, 23.809], [3.286, 0.731, 22.146], [2.074, 4.234, 25.766], [7.586, 9.659, 18.246], [3.442, 0.738, 24.292], [8.688, 4.24, 24.307], [10.134, 0.739, 25.827], [9.803, 2.491, 24.014], [0.779, 9.485, 25.399], [10.202, 4.549, 18.779], [8.691, 0.739, 24.304], [2.074, 0.736, 25.763], [3.786, 5.418, 16.409], [4.466, 7.842, 20.233], [2.024, 5.994, 23.813], [10.131, 7.736, 25.831], [7.276, 2.493, 23.82], [2.895, 0.633, 14.455], [0.799, 7.323, 15.673], [0.642, 10.015, 12.547], [4.932, 0.879, 16.58], [9.79, 4.105, 16.7], [2.17, 8.091, 16.884], [4.476, 9.646, 16.442], [5.075, 4.495, 15.181], [8.383, 9.637, 20.223], [1.372, 1.248, 15.611], [8.607, 4.695, 12.742], [0.583, 5.556, 16.022], [5.952, 6.249, 16.045], [7.082, 0.364, 13.274], [8.458, 2.934, 17.399], [3.987, 3.303, 13.837], [8.674, 9.972, 13.819], [4.86, 8.061, 14.21], [4.103, 5.399, 18.52], [5.549, 0.71, 14.418], [0.798, 2.734, 16.823], [4.719, 0.795, 20.405], [2.904, 6.398, 19.949], [0.477, 10.191, 15.804], [9.528, 1.991, 11.326], [2.935, 7.783, 22.057], [5.501, 4.196, 18.296], [7.221, 9.272, 21.696], [3.988, 1.552, 13.286], [5.991, 9.445, 19.726], [10.147, 7.97, 16.964], [7.896, 1.976, 13.282], [5.957, 0.562, 21.863], [6.193, 5.02, 13.728], [3.374, 2.112, 16.418], [9.611, 3.046, 13.069], [2.676, 4.247, 18.56], [9.75, 4.819, 20.513], [5.844, 7.856, 21.785], [6.692, 0.628, 17.268], [7.464, 8.12, 17.003], [4.378, 1.062, 18.436]]}, "structure_after_r2SCAN": {"cell_angstrom": [10.5, 10.5, 31.0], "elements": "O O O O Si O O Si Si Si O O Si O O O O Si Si O O O O O Si Si O Si O O O O O Si Si Si O Si Si Si Si O O O O O O Si O O O O O O O O O O Si Si Si O O Si O O Si O O O Si O O O O O Hf O O Hf O O O O Hf O O O O O O O Hf O Hf O Hf O O Hf O O Hf Hf Hf Hf O Hf Hf O O Hf O O Hf O O O O O O Hf Hf O Hf O O O O O Hf Hf Hf O O Hf O Hf O O Hf O O O O Nb O Nb Nb O O Nb O Nb O O O Nb O O O O Nb O O Nb O O O O O Nb Nb O O O O O O Nb O Nb O O O O", "tags": "101101000001100010010001011001010111111110001101100101011110111010010001211112222122122111112211122211121112211212122121211121121212222212211222111111111111111111111111111111111111111111", "positions_angstrom": [[2.51, 6.804, 10.109], [8.428, 9.501, 7.316], [1.163, 2.737, 9.548], [10.441, 7.74, 13.865], [6.46, 1.243, 5.839], [7.163, 6.74, 11.832], [7.334, 5.438, 5.556], [0.918, 10.482, 6.353], [5.293, 10.36, 8.084], [8.407, 6.592, 6.014], [3.147, 2.494, 5.922], [7.974, 6.546, 14.38], [7.63, 8.176, 11.232], [2.041, 4.934, 5.892], [6.105, 4.55, 7.806], [6.341, 0.931, 7.432], [5.152, 0.095, 9.66], [0.314, 2.493, 8.166], [7.405, 8.448, 8.011], [1.783, 9.836, 10.06], [0.814, 1.424, 7.076], [8.409, 8.034, 5.184], [5.873, 8.886, 7.623], [4.817, 5.381, 9.884], [0.693, 5.272, 6.76], [5.849, 1.408, 10.31], [5.545, 1.327, 11.918], [3.574, 0.929, 5.967], [9.287, 2.164, 8.559], [5.249, 2.763, 9.655], [3.861, 0.274, 7.443], [8.673, 2.388, 19.957], [2.281, 0.068, 5.455], [0.511, 9.403, 9.148], [9.884, 8.99, 13.024], [7.473, 6.516, 15.957], [3.939, 6.394, 12.209], [1.019, 6.551, 9.52], [9.013, 1.267, 9.887], [3.535, 5.748, 10.795], [2.018, 9.999, 11.648], [7.872, 6.982, 7.507], [10.147, 10.115, 5.405], [5.003, 0.852, 5.169], [9.151, 8.405, 11.707], [0.134, 7.889, 9.579], [0.218, 3.897, 7.425], [7.494, 5.695, 13.056], [2.73, 0.987, 11.789], [9.927, 5.966, 5.989], [1.153, 6.205, 7.988], [6.784, 9.422, 11.908], [7.592, 0.254, 5.179], [3.068, 8.9, 12.231], [3.555, 4.084, 7.933], [7.417, 1.177, 10.085], [2.58, 7.187, 14.35], [2.786, 4.31, 10.908], [1.23, 3.913, 10.692], [6.264, 4.364, 6.174], [3.61, 7.677, 13.152], [9.77, 10.36, 9.56], [0.395, 5.248, 10.248], [4.898, 4.13, 8.846], [0.706, 3.61, 12.182], [6.743, 2.852, 5.724], [3.355, 4.049, 6.307], [9.323, 3.582, 14.754], [0.94, 9.397, 7.557], [4.732, 4.597, 5.619], [8.635, 9.6, 5.706], [7.486, 8.355, 9.632], [4.465, 9.295, 23.71], [1.788, 0.317, 17.365], [3.457, 2.158, 20.044], [8.402, 4.137, 21.891], [7.2, 3.283, 18.512], [7.234, 0.548, 25.469], [1.936, 9.293, 23.503], [0.694, 2.295, 25.092], [7.234, 7.551, 25.481], [5.185, 5.759, 19.969], [7.233, 4.044, 25.476], [4.79, 4.049, 25.518], [1.893, 2.29, 21.371], [4.79, 7.543, 25.52], [4.469, 2.297, 23.704], [0.623, 0.558, 21.696], [8.432, 0.498, 21.844], [7.707, 4.944, 19.661], [8.304, 5.359, 16.726], [6.216, 1.835, 19.628], [5.939, 2.296, 25.098], [9.712, 9.294, 23.712], [2.44, 2.087, 18.136], [0.599, 3.857, 21.252], [7.189, 2.211, 21.443], [4.792, 0.548, 25.52], [7.185, 5.804, 23.52], [5.937, 9.295, 25.101], [0.298, 1.752, 14.013], [8.278, 7.69, 21.881], [0.63, 9.257, 17.636], [0.688, 5.796, 25.094], [9.804, 0.547, 20.103], [4.063, 7.496, 15.948], [5.876, 3.734, 21.64], [3.351, 7.545, 23.989], [5.933, 5.796, 25.101], [0.024, 6.237, 20.685], [0.943, 1.774, 19.533], [8.598, 7.547, 24.003], [3.422, 9.512, 19.962], [7.183, 9.297, 23.516], [6.622, 5.462, 21.396], [4.468, 5.797, 23.701], [10.046, 4.049, 25.523], [4.462, 7.183, 17.964], [1.987, 7.548, 25.467], [0.682, 9.334, 19.734], [9.714, 5.799, 23.708], [1.895, 5.669, 21.355], [1.906, 9.477, 21.353], [2.997, 4.067, 21.877], [3.354, 4.046, 23.986], [9.401, -0.166, 17.992], [5.792, 3.003, 15.692], [1.94, 2.298, 23.503], [3.207, 0.543, 21.848], [1.987, 4.042, 25.46], [7.519, 9.505, 17.982], [3.356, 0.546, 23.987], [8.602, 4.048, 24.001], [10.047, 0.547, 25.521], [9.716, 2.299, 23.709], [0.692, 9.293, 25.093], [10.136, 4.382, 18.523], [8.604, 0.547, 23.998], [1.987, 0.543, 25.457], [3.707, 5.283, 16.202], [4.395, 7.656, 19.991], [1.938, 5.802, 23.508], [10.045, 7.544, 25.525], [7.189, 2.301, 23.514], [2.888, 0.462, 14.321], [0.77, 7.12, 15.474], [0.628, 9.891, 12.476], [4.846, 0.724, 16.37], [9.758, 3.913, 16.508], [2.11, 7.905, 16.729], [4.411, 9.483, 16.311], [5.009, 4.38, 14.962], [8.331, 9.458, 19.928], [1.319, 1.037, 15.4], [8.564, 4.573, 12.526], [0.551, 5.355, 15.794], [5.89, 6.092, 15.836], [7.074, 0.232, 13.258], [8.42, 2.72, 17.135], [3.874, 3.215, 13.664], [8.668, 9.833, 13.788], [4.86, 8.019, 14.101], [4.008, 5.211, 18.284], [5.493, 0.614, 14.323], [0.754, 2.579, 16.6], [4.625, 0.618, 20.165], [2.807, 6.257, 19.66], [0.454, 9.948, 15.528], [9.565, 1.903, 11.245], [2.869, 7.59, 21.775], [5.384, 3.986, 18.073], [7.149, 9.084, 21.391], [3.947, 1.468, 13.154], [5.939, 9.263, 19.495], [10.079, 7.756, 16.737], [7.878, 1.824, 13.142], [5.878, 0.377, 21.609], [6.149, 4.869, 13.508], [3.335, 1.993, 16.216], [9.591, 2.956, 12.921], [2.566, 4.082, 18.346], [9.653, 4.658, 20.246], [5.786, 7.66, 21.516], [6.62, 0.503, 17.049], [7.404, 7.957, 16.762], [4.278, 0.87, 18.222]]}, "run_times": ["melt and quench of 2 cells with the learned potential PET-MAD, 64 runs (186 atoms): 3,165 to 6,610 s each on 4 vCPUs (AMD EPYC, Intel Xeon).", "r²SCAN relaxation, 128 runs (186 atoms): 113 to 1,153 s each on 16 vCPUs (AMD EPYC, Intel Xeon).", "HSE06 single point, 4 runs (186 atoms): 591 to 1,228 s each on 16 vCPUs (AMD EPYC, Intel Xeon)."]}